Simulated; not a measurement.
{"formula": "Co3In2O8", "space_group": "C2/m", "property": "band gap", "method": {"name": "HSE06, without phonons or spin–orbit coupling", "program": "dft", "known_error": "We have no test on such magnets, and in our tests on 44 magnetic insulators of 3d metals HSE06 missed the measured gap by 0.7 eV on average."}, "notes": ["Those differ slightly, which adds to the error of any difference between the runs, and can by itself fail a check.", "The least direct gap is taken within one spin.", "If this gap lies between the filled and the empty d levels of Co, HSE06 may overstate it, since in pyrite it sets such levels over 1 eV farther apart than GW does (Zhang and Jiang, 2021, Front. Chem. 9, 747972).", "HSE06's band edges were sought on its k-mesh, at points where the ground state's bands lie at or near their edges, and where its own levels pointed to a narrower gap. So a place that symmetry doesn't fix is usually taken from those bands, and is only rough.", "HSE06 with spin–orbit coupling isn't set up here for magnets.", "Spin–orbit coupling, which is left out, may change this gap.", "Coordinates of k are in the reciprocal axes of the conventional cell.", "The remaining notes are on the crystal's structure and ground state.", "r²SCAN+U can choose the wrong magnetic order, or give one to a crystal that really has none."], "caution": "The crystal's structure or ground state is in some doubt; see the notes after the results.", "values": {"band_gap_eV": 0.68, "gap_type": "indirect", "valence_top_at": "near k = (0.47, 0.04, −0.36)", "conduction_bottom_at": "near k = (0.2, 0.33, 0.47)", "least_direct_gap_eV": 0.85, "least_direct_gap_at": "near k = (0.33, 0.04, −0.44)", "band_gap_with_spin_orbit_eV": null, "sizes_of_the_largest_moments_within_atomic_spheres_μB": {"Co": 0.28, "O": 0.17}}, "structure": {"cell": {"a": 10.403, "b": 5.724, "c": 4.837, "beta": 109.92}, "sites": [["Co", "2a", 0, 0, 0], ["Co", "4h", 0, 0.2546, 0.5], ["In", "4i", 0.277, 0, 0.8354], ["O", "4i", 0.1006, 0, 0.4116], ["O", "4i", 0.3966, 0, 0.5608], ["O", "8j", 0.1117, 0.2224, 0.8975]], "relaxed_in": "r²SCAN+U (U = 2.3 eV on Co)", "starting_structure": "a calculated one from the Alexandria database"}, "ground_state": {"method": "r²SCAN+U", "program": "dft", "energy_above_hull_meV_per_atom": 55, "band_gap_eV": 0.0, "magnetic_order": "ferromagnetic", "kind_of_order_is_decided_in_this_method": false}, "notes_on_the_results": {"notes": ["Both edges belong to the minority spin.", "The structure was relaxed as a metal's, since r²SCAN+U leaves it no gap.", "The remaining notes are on the crystal's structure and ground state.", "Another structure of this formula, one from Alexandria in space group C2/m, which starts out like the crystal and relaxes to a lower minimum, lies 9 meV per atom below the crystal.", "The crystal comes out as a metal with its U, which suits insulators: a U favours moments, and an order of charges or orbitals that would open a gap can be missed."]}, "run_times": {"this_property": ["HSE06 single point with band energies, 2 runs (13 atoms, 135 k-points, spin-polarised): 87 s (bands at 15 k-points) and 1.7 min (bands at 9 k-points) on 16 vCPUs (AMD EPYC).", "PBEsol+U single point, 6 runs (13 atoms, 24 k-points, spin-polarised): 7 to 13 s each on 4 vCPUs (AMD EPYC), summing to 55 s.", "PBEsol+U search for the lowest filling of the orbitals (13 atoms, 24 k-points, spin-polarised, light settings): 45 s on 4 vCPUs (AMD EPYC).", "HSE06 single point with band energies (13 atoms, 135 k-points, bands at 15 k-points, spin-polarised): 11 min on 16 vCPUs (AMD EPYC).", "Together these used 3.9 vCPU-hours."]}}